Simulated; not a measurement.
{"formula": "Mg10Ir19B16", "space_group": "I-43m", "property": "electric field gradients and quadrupole couplings", "method": {"name": "r²SCAN", "program": "dft", "known_error": "These runs use's own PAW data, which differ from the ground state's."}, "notes": ["The gradients are for atoms at rest. Vzz is the tensor's principal value of largest size. A coupling is the size of eQVzz/h, for the isotope's tabulated quadrupole moment Q (Stone, IAEA, INDC(NDS)-0833, 2021). A site's number counts its element's sites in the structure's order.", "Spin–orbit coupling is left out, which can move the gradients at and beside Ir. In our tests it moved some heavy elements' by next to nothing, and Bi's in Bi₂Se₃ by over half."], "caution": "Some of these results are doubtful; see the notes after them.", "structure": {"cell": {"a": 10.568}, "sites": [["Mg", "8c", 0.1676, 0.1676, 0.1676], ["Mg", "12e", 0.3459, 0, 0], ["Ir", "2a", 0, 0, 0], ["Ir", "12d", 0.25, 0.5, 0], ["Ir", "24g", 0.2481, 0.2481, 0.4304], ["B", "8c", 0.3886, 0.3886, 0.3886], ["B", "24g", 0.1634, 0.1634, 0.5879]], "relaxed_in": "r²SCAN", "starting_structure": "a calculated one from the Materials Project"}, "values": {"sites": {"Mg1": {"Vzz_1e21_V_per_m2": 0.52, "asymmetry": 0.0, "isotope": "25Mg", "quadrupole_coupling_size_MHz": 2.5, "highest_NQR_line_MHz": 0.75}, "Mg2": {"Vzz_1e21_V_per_m2": -2.18, "asymmetry": 0.27, "isotope": "25Mg", "quadrupole_coupling_size_MHz": 10.5, "highest_NQR_line_MHz": 3.1}, "Ir1": {"Vzz_1e21_V_per_m2": 0.0}, "Ir2": {"Vzz_1e21_V_per_m2": 32.6, "asymmetry": 0.0, "Vzz_axis": "along ⟨100⟩", "isotope": "191Ir", "quadrupole_coupling_size_MHz": 643, "highest_NQR_line_MHz": 322}, "Ir3": {"Vzz_1e21_V_per_m2": 29.5, "asymmetry": 0.92, "Vzz_axis": "along ⟨111⟩", "isotope": "191Ir", "quadrupole_coupling_size_MHz": 583, "highest_NQR_line_MHz": 330}, "B1": {"Vzz_1e21_V_per_m2": -1.51, "asymmetry": 0.0, "isotope": "11B", "quadrupole_coupling_size_MHz": 1.48, "highest_NQR_line_MHz": 0.74}, "B2": {"Vzz_1e21_V_per_m2": 1.12, "asymmetry": 0.36, "isotope": "11B", "quadrupole_coupling_size_MHz": 1.1, "highest_NQR_line_MHz": 0.561}}}, "ground_state": {"method": "r²SCAN", "program": "dft", "energy_above_hull_meV_per_atom": 0, "magnetic_order": "none"}, "notes_on_the_results": {"notes": ["By Löwdin's projections in the DFT code, Ir2's d orbitals hold 7.97 electrons, and dxy + dx²−y² − (dxz + dyz)/2 − dz² is −0.36, with z along the axis of Vzz; Ir3's d orbitals hold 8.01 electrons, and dxy + dx²−y² − (dxz + dyz)/2 − dz² is −0.31, with z along the axis of Vzz. These counts move charge from anions to cations, so they compare only between sites with like neighbours, and to about 0.03 electron. A positive imbalance makes Vzz more positive, but uneven p orbitals, which aren't counted, often outweigh it.", "The gradient at Ir2 and Ir3 is less sure than the known error says.", "At Mg1, Mg2, B1 and B2, a coarser mesh of k-points may change the gradient by up to a quarter, or by 0.04 × 10²¹ V/m² where it is small.", "Where the asymmetry is near 1, Vzz's sign and axis say little."]}, "run_times": {"this_property": ["r²SCAN single point with electric field gradients (45 atoms, 6×6×6 k-mesh): 75 s on 4 vCPUs (Intel Xeon).", "r²SCAN single point with electric field gradients on a coarser k-mesh as a check (45 atoms, 5×5×5 k-mesh): 2.3 min on 4 vCPUs (Intel Xeon).", "r²SCAN single point (45 atoms, 6×6×6 k-mesh): 49 s on 16 vCPUs (AMD EPYC).", "Together these used 27 vCPU-minutes."]}}